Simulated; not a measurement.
{"formula": "CaAgBiCl6", "space_group": "P-31c", "property": "electric field gradients and quadrupole couplings", "method": {"name": "r²SCAN+rVV10", "program": "dft", "known_error": "In our tests on 74 crystals, 83 quadrupole couplings of various elements lay typically 10% from the measured ones, and within 25% four times in five, though small ones can be far off."}, "notes": ["The gradients are for atoms at rest. Vzz is the tensor's principal value of largest size. A coupling is the size of eQVzz/h, for the isotope's tabulated quadrupole moment Q (Stone, IAEA, INDC(NDS)-0833, 2021, and for Bi arXiv:2503.19488). The gradients are calculated with harder PAW data than usual, which can change the gradients at elements other than Bi by about a tenth.", "Spin–orbit coupling is left out, which can move the gradients at and beside Bi. In our tests it moved some heavy elements' by next to nothing, and Bi's in Bi₂Se₃ by over half.", "The remaining notes are on the crystal's structure and ground state.", "r²SCAN+rVV10 puts Cu's and Ag's filled d levels too high, so such a compound's gap is typically 1 to 2 eV too narrow, and can close.", "With spin–orbit coupling a gap in r²SCAN+rVV10 is usually too narrow, so it needn't be nearer the real one than the gap without."], "structure": {"cell": {"a": 6.884, "c": 11.811}, "sites": [["Ag", "2b", 0, 0, 0], ["Ca", "2c", "1/3", "2/3", 0.25], ["Bi", "2d", "2/3", "1/3", 0.25], ["Cl", "12i", 0.0006, 0.3396, 0.623]], "relaxed_in": "r²SCAN+rVV10", "starting_structure": "a calculated one from the Alexandria database"}, "values": {"sites": {"Ag": {"Vzz_1e21_V_per_m2": 0.6, "asymmetry": 0.0}, "Ca": {"Vzz_1e21_V_per_m2": 0.57, "asymmetry": 0.0, "isotope": "43Ca", "quadrupole_coupling_size_MHz": 0.566, "highest_NQR_line_MHz": 0.121}, "Bi": {"Vzz_1e21_V_per_m2": 4.94, "asymmetry": 0.0, "Vzz_axis": "along c", "isotope": "209Bi", "quadrupole_coupling_size_MHz": 50.4, "highest_NQR_line_MHz": 8.4}, "Cl": {"Vzz_1e21_V_per_m2": 9.5, "asymmetry": 0.8, "isotope": "35Cl", "quadrupole_coupling_size_MHz": 18.8, "highest_NQR_line_MHz": 10.3}}}, "ground_state": {"method": "r²SCAN+rVV10", "program": "dft", "energy_above_hull_meV_per_atom": 22, "magnetic_order": "none"}, "notes_on_the_results": {"notes": ["By Löwdin's projections, Bi's p orbital along the axis of Vzz holds 0.59 electrons, and the two across it 0.61 each on average. These counts move charge from anions to cations, so they compare only between sites with like neighbours, and to about 0.03 electron. In our tests an imbalance of under 0.2 electron followed the gradient poorly."]}, "run_times": {"this_property": ["r²SCAN+rVV10 single point with electric field gradients (18 atoms, 96 k-points, 800 eV cutoff): 31 s on 16 vCPUs (Intel Xeon).", "r²SCAN+rVV10 single point (18 atoms, 96 k-points): 9 s on 16 vCPUs (AMD EPYC).", "Together these used 11 vCPU-minutes."]}}